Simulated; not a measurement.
{"formula": "BaZn(CO3)F2", "space_group": "P6_3/m", "property": "point defect", "of": {"defect": "Al on Zn's site"}, "method": {"name": "HSE06 supercell at one k-point, with the atoms held where r²SCAN left them after a search in PBEsol, and corrected for its size", "program": "VASP 6.6.1, with our DFT code for the band gap and the permittivities, and pydefect 0.10.1 for the correction", "known_error": "Twenty donors' levels were 0.13 eV from measured ones on average, but the eight deeper than 0.1 eV were 0.3 off and the worst 1.2."}, "notes": ["Charges from +1 to −1 were calculated, in a supercell of 64 atoms whose images lie 9.7 Å apart. There, at one mean-value k-point, away from Γ, VASP relaxed eleven defect structures with PBEsol, and then, with r²SCAN, the best at each charge that the defect held. A relaxation stops, often at its first step in the second functional, once it is predicted to gain under 4 meV more in the first or 8 meV in the second, and that gain is counted. One that runs out of steps may have up to 50 meV left. The size correction (after Kumagai and Oba) uses a static permittivity of 7.8 to 11.6 by axis.", "Only the nearest neighbours are listed, so longer bonds may be left out.", "The remaining notes are on the crystal's structure and ground state.", "The gap in r²SCAN is typically 20 to 30% too narrow, by our tests."], "caution": "Some of these results are doubtful; see the notes after them.", "structure": {"cell": {"a": 4.853, "c": 9.812}, "sites": [["Ba", "2b", 0, 0, 0], ["Zn", "2c", "1/3", "2/3", 0.25], ["C", "2d", "2/3", "1/3", 0.25], ["O", "6h", 0.3777, 0.1036, 0.25], ["F", "4f", "1/3", "2/3", 0.0456]], "relaxed_in": "r²SCAN", "starting_structure": "a measured one from the Crystallography Open Database"}, "values": {"host_band_gap_eV": 7.14, "stable_charges": [1, 0, -1], "transition_levels": [{"charges": "+1/0", "above_valence_band_eV": 6.25, "below_conduction_band_eV": 0.89}, {"charges": "0/-1", "above_valence_band_eV": 6.25, "below_conduction_band_eV": 0.89}]}, "ground_state": {"method": "r²SCAN", "program": "our DFT code", "energy_above_hull_meV_per_atom": 0, "magnetic_order": "none"}, "notes_on_the_results": {"notes": ["VASP then ran HSE06 on three of the defect's structures and on the perfect cell, with the atoms held. Those are the states that were stable in r²SCAN or might become so, and the hybrid hasn't tested any other charge. The valence-band top is the perfect cell's highest level, moved by r²SCAN's step from its k-point to the true top, and the gap of 7.1 eV is HSE06's by our DFT code.", "As the Fermi level rises through the gap, the defect's charge goes from +1 to 0, then −1. (+1/0) lies 6.25 eV above the valence-band top and 0.89 eV below the conduction-band bottom. (0/−1) lies 6.25 eV above the valence-band top and 0.89 eV below the conduction-band bottom.", "Counting from the valence-band top, the study from r²SCAN's energies, in the same gap, has (+1/0) at 6.06 eV; (0/−1) at 6.15 eV.", "At a charge of +1, it has 2 F at 1.76 Å and 3 O at 1.86 Å, where Zn had 2 F at 2.01 Å and 3 O at 2.02 Å. At a charge of 0, with one unpaired electron and 59% of the atoms' spin on one C, it has 2 F at 1.79 Å and 3 O at 1.82 to 1.89 Å, where Zn had 2 F at 2.01 Å and 3 O at 2.02 Å. At a charge of −1, it has 2 F at 1.81 Å and 4 O at 1.82 to 2.06 Å, where Zn had 2 F at 2.01 Å and 3 O at 2.02 Å, and lies 0.4 Å off the site.", "The charge 0 is stable by only 0.01 eV, which is within this method's error, so it may not be stable at all. In the study in r²SCAN, the last electron at a charge of −1 is bound hardly more deeply, if at all, than one that traps itself in the perfect crystal, which gains 1.49 eV with its self-interaction avoided. So it may belong or pass to the host, and that charge may not be stable. HSE06 often makes so wide a gap too narrow, by a few tenths of an eV or, in the widest, by over 2 eV, so levels may lie further from one edge or both than is given, and one just inside the true gap may be missed."]}, "run_times": {"this_property": ["Our DFT code, r²SCAN single point (16 atoms, 75 k-points): 8 s on 4 vCPUs (AMD EPYC).", "Our DFT code, HSE06 single point with band energies (16 atoms, 32 k-points, bands at 1 k-point): 26 s on 16 vCPUs (AMD EPYC).", "Our DFT code, r²SCAN single point with band energies (16 atoms, 108 k-points, bands at 4 k-points): 12 s on 4 vCPUs (AMD EPYC).", "Our DFT code, r²SCAN DFPT Γ-point phonons, permittivity and Born charges with their ground state (16 atoms, 75 k-points, further k-points of its own for the field's response): 21 s on 16 vCPUs (AMD EPYC).", "pydefect, finite-size charge corrections, 12 runs: 2 to 3 s each on 4 vCPUs (AMD EPYC), summing to 32 s.", "Its runs, timed or not, include those on the perfect crystal, and the semilocal search for the defect's structures."]}}